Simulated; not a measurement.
{"film": "amorphous In–Ga–Sn–Zn oxide (In:Ga:Sn:Zn = 2:1:1:2)", "defect": "an oxygen vacancy", "series": "Oxygen vacancies in amorphous In–Ga–Sn–Zn oxide (In:Ga:Sn:Zn = 2:1:1:2), from site to site", "method": "Plane-wave PAW DFT in our DFT code, at the one k-point (¼, ¼, ¼) and at the film's own fixed lattice. r²SCAN found the structures, with the middle of a smooth cutoff at 330 eV in the searches and then at 540 eV. HSE06, DD-PBE0 and HISS are single points at those structures, at 510 eV. DD-PBE0 has 1/ε∞ = 0.259 of exact exchange, by the film's calculated ε∞, and HISS is a double range-separated hybrid. An even number of electrons was relaxed without spin, and then tested for a lower magnetic state in r²SCAN, but in the hybrids only at saddles with a narrow gap. \"HSE06, relaxed\" is no single point, but has each structure converged again in HSE06. At each charge DFT relaxed starting structures about the site, and for a full shell that stayed there a learned potential proposed more. The lowest form at the site was taken, which needn't be the lowest in the cell. Where hops were searched, it then settled, step by step, into any lower minimum that it reaches with its electrons kept, either over less than 0.2 eV or, if that minimum is no hop away, by a way no higher than its lowest hop. Values are for the settled form unless they say otherwise. A vacancy lies at that O site of the perfect film which is left over when all O are matched to those by the least movement, so it can move while trapped electrons stay on some of the same metals. An ionised one often settles at another site, and its main level then includes that move. Annealing, which wasn't done, would let an ionised one find lower sites and the glass close up further about it, and so raise its levels. Where no other start held two electrons, some moved metals or an O by 1 to 3 Å to make room for them, and how fast such a form arises is unknown. A formation energy has the Fermi level at the conduction edge, counts O from ½O₂ and H from ½H₂ at rest, and has Kumagai and Oba's correction for a charge's images. A level (q/q′) is the Fermi level at which those charges tie. Levels are counted from the same method's conduction edge in the perfect cell, with its atoms at rest, so a negative one is in the gap and a positive one in the band. That edge is at Γ, from a 2×2×2 mesh. Electrons that spread over more than a quarter of the atoms are the band's, and give no value. Atoms' shares and charges, lengths and harmonic wavenumbers are r²SCAN's. A free energy adds the ideal gas and three modes for each atom that comes or goes, and no other change in the film's vibrations or edges. To see whether the glass itself had relaxed, each full shell's form was undone, with any missing O put back in the best of up to 25 holes. A form one hop away wasn't, and may include such a gain. It's the end of one of the lowest few hops, and others may end lower. A metal counts as bonded to O and to H within 2.65 and 2.45 Å for In, 2.35 and 2.2 Å for Ga, 2.6 and 2.35 Å for Sn and 2.5 and 2.25 Å for Zn. A bond to O is broken or made if it passes that by 0.15 Å on both sides. Coordinates are in Å from the O, the vacant site, the H or the middle of two H.", "film's_making": "The film is modelled by 6 cubic and periodic cells of 145 atoms, with no surface and no hydrogen of their own. They're fully oxidised (In at +3, Ga at +3, Sn at +4, Zn at +2), so no cation dopes them, and they have no carriers. A learned potential cooled each from a melt, at 30 K/ps from 1,900 to 700 K, at no pressure. Its cations began mixed at random, and cells so small can't show whether they would separate. 1 more of this film's cells was dropped for beginning to crystallise. r²SCAN relaxed the cells to zero pressure, though a cube keeps a shear stress, mostly of 1 to 2 GPa, and aged them: it put a vacancy (neutral, and +2) or a proton at each O, or a hydride beside each metal atom, relaxed, undid that and relaxed again, and kept forms that were over 0.04 eV lower with no O–O or metal–metal bond. A wider search can still find lower ones. A sputtered or ALD film isn't made so, and its structure may differ.", "known_errors": "A random sample of defects was repeated, across some tens of amorphous oxides of In or Sn with various other cations. At the same structures, 34 r²SCAN levels differed in VASP by 0.03 eV, and 70 formation energies by 0.05 (root mean squares; 2 and 4% of the gap). From each method's conduction edge, 136 levels lay on average 0.53 eV higher in r²SCAN than in the RPA with G₀W₀'s edge, and 0.38 higher in HSE06 (20 and 14% of G₀W₀'s gap). DD-PBE0's and HISS's differed from the RPA's by 2 and 4% of it (root mean squares), though their gaps are 19 and 23% wider. None of those was a one-electron level, or that of a hydroxyl's own search. The following tests are of the same methods in amorphous In–Ga–Zn oxides, and not in this film. At 34 sites r²SCAN's search was repeated with twice the effort and another seed. Of their 60 forms, 49 kept their energy within 0.05 eV. Seven came out lower, by up to 0.4 eV (about 30% of r²SCAN's gap), and four higher, by up to 0.75. Forms in five compositions were relaxed again in cells eight times as large, in r²SCAN at the lower cutoff and with no new search. Some bare vacancies then gave their electrons to the band, and fell by 0.4 to 1.5 eV (30% of r²SCAN's gap or more), so the small cell can hold forms that a film wouldn't. They were all three neutral ones whose filled level lay within 0.3 eV of the conduction edge, three of 13 from there to 0.7, and seven of nine at +1 within 0.6, but none of 13 deeper forms. With electrons kept at the defect, 39 levels moved by 0.05 eV (root mean square; 4% of that gap), and 81 formation energies by 0.06, but 20 others, in which more than five atoms move over 0.5 Å, by 0.18 (15%). Where the ionised vacancy barely stays at its site, how far it settles depends on the search. ", "lab_check": "Nothing that this method gives for defects in this film has been checked against measurements. Against six measured amorphous oxides with Sn or Mg, HSE06's gaps were on average 31% too narrow, and HISS's and DD-PBE0's 12 and 15% off (root mean squares). What follows is of the same method in oxides of In, Ga and Zn alone. We found no measured thermodynamic level or formation energy of this defect in an amorphous film, so those and their trends with composition are unchecked. In crystalline ZnO, each method makes the vacancy deep, with no stable +1 charge, as is observed. Its filled level's depth there was 32% (1.0 eV) less than its absorption peak's energy in HSE06, which misses our bar of 0.8 eV, and 9 to 11% less in DD-PBE0 and HISS. With no bar set, 53 neutral vacancies' filled levels in amorphous InGaZnO₄ were compared with the mean optical depths of states in two sorts of transistor, which were put down to vacancies only by comparison with DFT. On average HSE06's were 17 and 31% too shallow, DD-PBE0's 36 and 13% too deep, and HISS's within 15%. HSE06's gap of amorphous InGaZnO₄ is 21% under measured ones, and DD-PBE0's and HISS's are 8 to 9% over.", "cell": {"atoms": "In20 Ga10 Sn10 Zn20 O85", "side_Å": 12.19, "film's_density_g/cm³": 6.36}, "site": "cell 3, site 78 (GaSnZn), an O that was chosen at random, apart from its cell's others, but its defect then led to a lower form of the cell, in which it needn't be a typical one", "that_O_in_the_perfect_film": {"its_metals_(and_how_many_O_each_has)": "Ga at 1.91 Å (4 O), Sn at 2.03 Å (6 O), Zn at 2.07 Å (4 O)", "Bader_charge_e": -1.3, "electron's_potential_energy_over_the_mean_at_O_eV": -0.08, "atoms_within_3.5_Å_xyz": "O 0.00 0.00 0.00; Ga 0.68 1.78 -0.13; Sn 1.48 -1.27 0.57; Zn -1.47 -0.87 -1.17; O -0.65 2.46 0.95; O 2.78 0.03 -0.45; O 0.77 -2.63 -0.76; O 1.00 1.96 -1.91; O -2.05 -2.12 0.20; Zn -1.87 -1.37 2.03; O 0.70 -2.15 2.27; O 2.54 -0.32 2.09; O -0.98 -0.10 3.27; O 2.23 2.50 0.65; Zn -0.90 1.80 2.77; O -2.10 0.43 -2.72"}, "cell's_gap_eV": {"r²SCAN": 1.31, "HSE06": 2.33, "DD-PBE0": 3.12, "HISS": 3.29, "HSE06, relaxed": 2.39}, "calculated_static_permittivity_in_the_correction": 14.9, "charges": [{"charge": "+2", "starting_structures": "29, of which 3 went to another place or bonding", "film's_change": {"furthest_move": "Ga by 0.96 Å", "move_over_0.5_Å": "1 Ga, 1 Zn and 1 O", "bonds_broken": "1 In–O", "bonds_made": "1 Ga–O and 1 Zn–O"}, "atoms_within_3.5_Å_xyz": "Sn 1.63 -1.43 0.66; O 2.50 0.07 -0.37; O -0.63 2.37 0.85; O 0.74 -2.56 -0.74; Ga 0.80 2.74 -0.26; Zn -2.28 -1.13 -1.35; O 1.00 2.01 -1.90; O -2.07 -2.12 0.23; O 0.53 -2.07 2.19; Zn -1.90 -1.38 2.08; O 2.57 -0.41 2.18; Zn -0.83 1.83 2.76; O -0.98 -0.07 3.28; O -2.19 0.39 -2.69", "formation_energy_eV": {"r²SCAN": 2.75, "HSE06": 2.91, "DD-PBE0": 3.61, "HISS": 3.96}, "of_which_the_images'_correction_in_r²SCAN_eV": 0.38, "a_lower_form_one_hop_away": {"hop": "the vacancy moves", "barrier_in_r²SCAN_eV": 0.33, "formation_energy_eV": {"r²SCAN": 1.63, "HSE06": 1.69, "DD-PBE0": 2.39, "HISS": 2.63, "HSE06, relaxed": 1.75}}}, {"charge": "+1", "starting_structures": "10, of which 1 gave electrons to the conduction band", "trapped_electrons": {"of_the_highest_filled_level": "Sn with 5 O has 32% (and gains 0.54 e)"}, "film's_change": {"furthest_move": "Ga by 0.97 Å", "move_over_0.5_Å": "1 Ga and 1 Zn", "bonds_made": "1 Ga–O and 1 Zn–O"}, "trapped_electrons'_Kohn–Sham_level_eV": {"r²SCAN": -0.24, "HSE06": -0.69, "DD-PBE0": -1.4, "HISS": -1.21, "HSE06, relaxed": -0.82}, "formation_energy_eV": {"r²SCAN": 2.97, "HSE06": 3.02, "DD-PBE0": 3.38, "HISS": 3.72, "HSE06, relaxed": 3.05}, "of_which_the_images'_correction_in_r²SCAN_eV": 0.1}, {"charge": "0", "starting_structures": "35", "trapped_electrons": {"of_the_highest_filled_level": "Sn with 3 O has 32% (and gains 1.11 e)"}, "film's_change": {"furthest_move": "Zn by 1.15 Å", "move_over_0.5_Å": "2 Zn, 3 O, 1 Ga and 1 Sn", "bonds_broken": "1 In–O, 1 Ga–O, 2 Sn–O and 4 Zn–O", "bonds_made": "3 In–O, 1 Ga–O and 4 Zn–O"}, "atoms_within_3.5_Å_xyz": "Sn 0.72 -0.89 0.65; O 2.50 -0.03 -0.21; O -0.61 2.45 0.79; O 0.65 -2.52 -0.67; Ga 0.84 2.77 -0.29; Zn -2.28 -1.16 -1.43; O 1.05 1.98 -1.92; O -2.15 -2.15 0.19; Zn -2.10 -1.24 1.97; Zn -0.74 1.78 2.68; O 1.02 -2.20 2.33; O -1.27 0.03 3.17", "trapped_electrons'_Kohn–Sham_level_eV": {"r²SCAN": -0.84, "HSE06": -1.47, "DD-PBE0": -2.2, "HISS": -2.03, "HSE06, relaxed": -1.55}, "formation_energy_eV": {"r²SCAN": 2.77, "HSE06": 2.73, "DD-PBE0": 2.75, "HISS": 3.12, "HSE06, relaxed": 2.69}}], "level_(+2/0)_from_the_conduction_edge_eV": {"r²SCAN": 0.01, "HSE06": -0.09, "DD-PBE0": -0.43, "HISS": -0.42}, "that_level_with_the_lower_forms_one_hop_away_eV": {"r²SCAN": 0.57, "HSE06": 0.52, "DD-PBE0": 0.18, "HISS": 0.24, "HSE06, relaxed": 0.47}, "stable_charge_at_the_conduction_edge,_before_any_hop": {"r²SCAN": "+2", "HSE06": "0", "DD-PBE0": "0", "HISS": "0"}, "those_methods_agree_on_it": false, "levels_with_every_charge_at_the_chosen_site_eV": {"(+2/+1)": {"r²SCAN": 0.22, "HSE06": 0.1, "DD-PBE0": -0.23, "HISS": -0.24}, "(+1/0)": {"r²SCAN": -0.2, "HSE06": -0.29, "DD-PBE0": -0.64, "HISS": -0.61, "HSE06, relaxed": -0.36}}, "correlation_energy_U_there,_the_second_electron's_level_less_the_first's_eV": {"r²SCAN": -0.43, "HSE06": -0.39, "DD-PBE0": -0.41, "HISS": -0.37}, "notes": ["Adding this defect and undoing it lowered the cell by 0.53 eV in r²SCAN, so the search began again from the lower cell, in which the chosen O may have moved, and all values are counted from that.", "At charge +2, relaxing in HSE06 led to another structure, with a move of 0.5 Å, so that has no value.", "At charge +1, in r²SCAN, the highest filled level lies over the conduction edge or within 0.6 eV of it, so in a larger cell the band may take its electrons.", "In HSE06, DD-PBE0 and HISS, the other charge is the stable one after that hop."], "note_on_the_runs": "A run of rough relaxations has up to four, with the time of all and the steps of the longest.", "run_times": ["rough r²SCAN relaxations of a search, in our DFT code, 101 runs (144 to 145 atoms): 57 to 3,249 s each on 4 vCPUs (AMD EPYC, Intel Xeon).", "relaxations with a learned potential, and not DFT, 6 runs (144 atoms): 3 to 8 s each on one shared H100.", "r²SCAN relaxation and single point, in our DFT code, 6 runs (144 to 145 atoms): 115 to 873 s each on 8 vCPUs (AMD EPYC, Intel Xeon).", "single points in HSE06, DD-PBE0, HISS, with the search for lower states, in our DFT code, 4 runs (144 to 145 atoms): 51 to 130 s each on one H100.", "HSE06 relaxation and single point, in our DFT code, 4 runs (144 to 145 atoms): 20 to 54 s each on one H100.", "the molecule O₂ in each method, in our DFT code (2 atoms): 82 s on one H200.", "r²SCAN force constants by finite differences, in our DFT code (145 atoms): 240 s on 8 vCPUs (Intel Xeon).", "single points in r²SCAN, HSE06, DD-PBE0, HISS, with the search for lower states, in our DFT code (145 atoms): 109 s on one H100.", "single points in HSE06, with the search for lower states, in our DFT code (145 atoms): 35 s on one H100."]}